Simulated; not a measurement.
{"formula": "CdCO3", "space_group": "R-3c", "property": "the elastic constants, and the bulk, shear and Young's moduli", "method": {"name": "small strains, starting from the crystal as relaxed in vdW-DF2", "program": "VASP 6.6.1", "run_in": "vdW-DF2", "as_run": ["VASP strained the relaxed crystal, in vdW-DF2."], "by_quantity": ["bulk modulus: vdW-DF2, Hill's mean"], "in_general": "The cell is strained slightly along each independent direction, its atoms are relaxed, and the elastic constants are read from the stresses, in the ground state's own method and magnetic order. The moduli are Hill's means for a dense polycrystal at 0 K. They say how a perfect crystal gives at first, and nothing of when it yields or breaks. Our DFT code, VASP or ABINIT gives the forces and stresses, and our own scripts fit the constants to them. Outside our DFT code they also relax the atoms, and they correct VASP's stress for its cutoff."}, "notes": ["VASP strained the relaxed crystal, in vdW-DF2."], "structure": {"cell": {"a": 5.067, "c": 16.705}, "sites": [["Cd", "6b", 0, 0, 0], ["C", "6a", 0, 0, 0.25], ["O", "18e", 0.2573, 0, 0.25]], "relaxed_in": "vdW-DF2", "starting_structure": "a measured one from the Crystallography Open Database"}, "values": {"bulk_modulus_in_GPa": 88, "shear_modulus_in_GPa": 32, "Young's_modulus_in_GPa": 86}, "notes_on_the_results": {"notes": ["Elastic constants in GPa (atoms relaxed under strains of about 1%, x along a and y in the plane of a and b): C₁₁ = 162, C₁₂ = 80.1, C₁₃ = 64.9, C₃₃ = 90.6, C₄₄ = 30.5, C₁₄ = 10.5.", "A polycrystal, by Hill's mean: bulk modulus 87.6 GPa, shear modulus 32.0 GPa, Young's modulus 85.6 GPa, Poisson's ratio 0.34."]}, "run_times": {"this_calculation": ["The learned potential PET-OMat, finite-difference Hessian to precondition DFT's relaxation, 4 runs (10 atoms): 5 s each on 4 vCPUs (AMD EPYC), summing to 20 s.", "VASP, vdW-DF2 relaxation in a fixed cell for the elastic constants, 4 runs (10 atoms, 196 k-points): from 2.7 min to 4.5 min (both of those: 3 steps) on 16 vCPUs (AMD EPYC), summing to 14 min.", "Together these used 3.8 vCPU-hours."]}}